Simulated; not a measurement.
{"formula": "IF7", "space_group": "Aea2", "property": "band gap", "method": {"name": "HSE06, without phonons or spin–orbit coupling, but for the values that name the coupling", "program": "dft", "known_error": "In our tests on crystals of molecules or rare-gas atoms, HSE06's gap was 2 to 4.6 eV narrower than our G₀W₀'s and 3.8 narrower than one measured band gap, though 0.3 above one edge of absorption."}, "notes": ["HSE06's band edges were sought on its k-mesh, at points where the ground state's bands lie at or near their edges, and where its own levels pointed to a narrower gap. So a place that symmetry doesn't fix is usually taken from those bands, and is only rough.", "The change that spin–orbit coupling makes to the gap is from HSE06 made self-consistent with it.", "Coordinates of k are in the reciprocal axes of the conventional cell."], "caution": "The crystal's structure or ground state is in some doubt; see the notes after the results.", "structure": {"cell": {"a": 8.797, "b": 8.451, "c": 5.931}, "sites": [["I", "4a", 0, 0, 0], ["F", "4a", 0, 0, 0.3152], ["F", "8b", 0.1005, 0.08, 0.745], ["F", "8b", 0.1675, 0.3736, 0.5114], ["F", "8b", 0.1043, 0.1825, 0.0907]], "relaxed_in": "r²SCAN+rVV10", "starting_structure": "a calculated one from the Materials Project"}, "values": {"band_gap_eV": 4.24, "gap_type": "indirect", "valence_top_at": "near k = (0.5, 0.21, 0.47)", "conduction_bottom_at": "Γ", "least_direct_gap_eV": 4.33, "least_direct_gap_at": "Γ", "band_gap_with_spin_orbit_eV": 4.25, "least_direct_gap_with_spin_orbit_eV": 4.34}, "ground_state": {"method": "r²SCAN+rVV10", "program": "dft", "energy_above_hull_meV_per_atom": 0, "band_gap_eV": 2.67, "band_gap_with_spin_orbit_eV": 2.68, "magnetic_order": "none"}, "notes_on_the_results": {"notes": ["The remaining notes are on the crystal's structure and ground state.", "The crystal's relaxation moved far from the starting structure."]}, "run_times": {"this_property": ["HSE06 single point with band energies, 2 runs (16 atoms): 15 s (18 k-points, bands at 1 k-point) and 44 s (63 k-points, bands at 6 k-points) on 16 vCPUs (Intel Xeon).", "HSE06+SOC single point with band energies (16 atoms, 18 k-points, bands at 1 k-point): 83 s on 16 vCPUs (AMD EPYC).", "Together these used 38 vCPU-minutes."]}}